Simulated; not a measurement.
{"molecule": "SnPhCl3", "what": "The cross section and rate for the ionisation of trichloro(phenyl)tin by electrons, with its polarisability, in the gas", "formula": "C6H5Cl3Sn", "ligands": {"Ph": "phenyl"}, "about": "Each species is calculated as one molecule in vacuum, in its lowest form found. Molecules are chosen to fill series, and some have never been made.", "series": ["The ions of MPhCl3, in the gas", "The ions of SnCl3X, in the gas", "The ions of SnPhX3, in the gas"], "method": {"structure": "The lowest form found of the neutral, a singlet, from starts that the learned potential OrbMol-v2 proposed. It was relaxed in ωB97X-D3(BJ), in PySCF.", "cross_section": "The binary-encounter-Bethe (BEB) model of Kim and Rudd (Phys. Rev. A 50, 3954), a formula with no fitted constant, on the binding and kinetic energies of Hartree–Fock orbitals from PySCF 2.15.1. Those are in def2-TZVP. The level with the largest share (100%) of the orbital that ωB97X-D3(BJ)'s ion lacks is moved to ωB97M-V's vertical ionisation energy, as is any that lies above that, and the others keep Hartree–Fock's energies, which are often too deep. The rates depend strongly on those levels, so they're rougher than the peak. It's the total over all the ions that a collision gives, but leaves out excitation followed by autoionisation. Orbitals of like energies are listed together. Atoms beyond Ne have that basis uncontracted, and SBKJC core potentials, after Huo and Kim (Chem. Phys. Lett. 319, 576). Ionisation from those cores is left out.", "on_G₀W₀'s_levels": "The same sum, on ωB97X-D3(BJ)'s orbitals in that basis, with their binding energies from PySCF's G₀W₀ (density-fitted, by analytic continuation), and with no level moved. Each estimates a band of the photoelectron spectrum, without spin–orbit coupling, though beyond about 20 eV a real band often breaks up into satellites. Levels that DFT puts deeper than 40 eV only keep DFT's energies, and are marked so. A level's make-up is Löwdin's, in the free atoms' orbitals.", "dipole_and_polarisability": "ωB97M-V without its VV10 term, in PySCF, with all electrons in x2c-TZVPPall and diffuse functions. The polarisability is the electronic part alone, from the dipole in small static fields."}, "checks_against_measurements": ["On 13 measured peak cross sections of main-group molecules (etchants, CO2 and halides of Si, Ga, Ge and Sn), BEB on Hartree–Fock's levels is off by a mean of 1.54 Å² (20.6%), and it misses the limits that were set beforehand (20% in values, 50% in their differences, and 85% of those with the right sign). Its mean signed error is -9.8%, and its largest is 3.71 Å². Its differences between related molecules are 38% off, and 10 of the 11 that are clearly not zero have the right sign. On those 13, BEB on G₀W₀'s levels is off by 22.7%, and misses the limits too. On 7 more (alcohols, oxides of nitrogen and C2H2), which are too few to judge, the two are off by 12.5% and 20.6%, or 16.1% and 19.5% with a rough value for SiMe4.", "The rates, and the cross sections away from the peak, aren't checked.", "On 240 measured photoelectron bands up to 20 eV, of 50 small closed-shell molecules with no metal (matched in order), G₀W₀ is off by a mean of 0.24 eV (1.6%) and at most 1.0 eV, which passes the limit of 3% that was set beforehand. On 58 measured first bands of closed shells, many with heavy atoms, G₀W₀ is off by a mean of 0.15 eV (1.3%) and at most 0.5 eV, which passes the limit of 3% that was set beforehand. Radicals' aren't checked.", "On 16 measured polarisabilities (of hydrides, halides, three metallocenes and OsO4), ωB97M-V is off by a mean of 0.31 Å³ (3.6%), which passes the limit of 6% that was set beforehand, as do its trends. It had no case like this one, so this counts as unchecked."], "vertical_ionisation_energy_eV": {"ωB97M-V": 9.79, "PBE0-D3(BJ)": 9.75, "r²SCAN-D4": 9.62, "B2GP-PLYP-D3(BJ)": 9.87}, "Hartree–Fock_orbitals_[binding_eV,kinetic_eV,electrons]": [[9.9, 28.0, 2, "moved to the ionisation energy"], [10.0, 27.8, 2], [12.0, 30.6, 2], [12.6, 23.8, 6], [13.0, 22.5, 4], [13.7, 25.5, 2], [14.2, 22.7, 2], [14.2, 37.0, 2], [14.6, 21.4, 4], [15.6, 30.8, 2], [16.7, 32.1, 2], [17.5, 29.7, 2], [17.7, 39.4, 2], [18.3, 25.1, 2], [19.9, 23.9, 2], [23.0, 38.7, 4], [28.3, 42.1, 4], [29.4, 14.6, 4], [30.1, 13.4, 2], [32.0, 39.0, 2], [306.6, 435.9, 12]], "BEB_cross_section_Å²": {"10 eV": 0.0305, "12 eV": 0.626, "15 eV": 2.92, "20 eV": 8.3, "30 eV": 16.0, "50 eV": 22.4, "70 eV": 23.7, "100 eV": 22.9, "200 eV": 17.9, "500 eV": 10.4, "1000 eV": 6.24}, "its_peak": {"eV": 72, "Å²": 23.7}, "BEB_rate_coefficient_for_Maxwellian_electrons_m³_per_s": {"kT = 2 eV": {"value": 4.6e-16, "with_the_methods'_highest_and_lowest_ionisation_energies": [4.5e-16, 4.8e-16]}, "kT = 3 eV": {"value": 4.1e-15, "with_the_methods'_highest_and_lowest_ionisation_energies": [4.1e-15, 4.2e-15]}, "kT = 5 eV": {"value": 2.9e-14, "with_the_methods'_highest_and_lowest_ionisation_energies": [2.9e-14, 2.9e-14]}, "kT = 10 eV": {"value": 1.6e-13, "with_the_methods'_highest_and_lowest_ionisation_energies": [1.6e-13, 1.6e-13]}}, "on_G₀W₀'s_levels": {"G₀W₀_levels_[binding_eV,kinetic_eV,electrons,make-up]": [[9.9, 30.0, 4, "96% C 2p"], [11.2, 31.4, 2, "47% Cl 3p, 41% C 2p"], [11.8, 24.1, 6, "99% Cl 3p"], [12.2, 22.6, 4, "98% Cl 3p"], [12.7, 26.8, 2, "55% Cl 3p, 26% C 2p"], [12.9, 37.8, 2, "68% C 2p, 29% H 1s"], [13.5, 21.7, 4, "74% Cl 3p"], [13.5, 23.6, 2, "75% C 2p"], [14.3, 30.7, 2, "55% C 2p"], [15.2, 32.9, 2, "71% C 2p, 25% H 1s"], [15.7, 39.4, 2, "94% C 2p"], [16.0, 33.5, 2, "44% C 2p, 32% H 1s"], [16.8, 23.6, 2, "29% Cl 3p, 23% C 2p"], [18.0, 23.1, 2, "55% C 2p"], [20.2, 39.1, 4, "52% C 2p, 30% C 2s"], [24.1, 42.8, 4, "59% C 2s, 27% C 2p"], [24.7, 14.7, 4, "88% Cl 3s"], [25.5, 13.4, 2, "79% Cl 3s"], [27.0, 39.4, 2, "71% C 2s"], [280.5, 435.4, 12, "99% C 1s", "DFT's"]], "BEB_cross_section_Å²": {"10 eV": 0.0194, "12 eV": 0.734, "15 eV": 4.04, "20 eV": 10.4, "30 eV": 19.1, "50 eV": 25.9, "70 eV": 27.0, "100 eV": 25.8, "200 eV": 20.0, "500 eV": 11.5, "1000 eV": 6.88}, "its_peak": {"eV": 69, "Å²": 27.0}, "BEB_rate_coefficient_for_Maxwellian_electrons_m³_per_s": {"kT = 2 eV": 5.9e-16, "kT = 3 eV": 5.3e-15, "kT = 5 eV": 3.6e-14, "kT = 10 eV": 1.9e-13}, "agreement": "Its first level, at 9.89 eV, is 1% above ωB97M-V's vertical ionisation energy. Its peak is 14% above that on Hartree–Fock's levels, and its rate at kT = 3 eV is 28% above theirs."}, "in_ωB97M-V": {"dipole_moment_D": 4.17, "mean_polarisability_Å³": 22.2}, "atoms_in_ωB97X-D3(BJ)_Å": "Sn 0.000 0.000 0.000; C 2.964 -0.628 0.203; C 4.276 -0.767 -0.254; C 4.582 -0.497 -1.590; C 3.581 -0.089 -2.474; C 2.267 0.052 -2.024; C 1.961 -0.215 -0.683; H 2.726 -0.849 1.248; H 5.061 -1.090 0.435; H 5.610 -0.609 -1.946; H 3.823 0.118 -3.520; H 1.485 0.363 -2.723; Cl -0.538 2.132 0.663; Cl -0.374 -1.348 1.822; Cl -1.520 -0.539 -1.635", "run_times": ["ωB97X-D3(BJ) relaxations of a neutral species, with its vibrations, and its single points in four functionals and with spin–orbit coupling, and its ions at that structure, its Hartree–Fock orbitals and its dipole in small fields, in PySCF (15 atoms): 671 s on 16 vCPUs (AMD EPYC).", "ωB97X-D3(BJ) single points of a neutral and its cation, with the neutral's Hartree–Fock orbitals and G0W0 levels, in PySCF (15 atoms): 320 s on 16 vCPUs (AMD EPYC)."]}